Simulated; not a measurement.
{"formula": "Cs6BaO4", "space_group": "P6_3mc", "property": "Bader charges", "method": {"name": "r²SCAN+rVV10, with Bader's analysis of the density", "program": "our DFT code", "known_error": "In our tests on over 100 crystals, our DFT code's and VASP's mean charges of an element differed by 0.01 e in the median, and by about 0.3 e at most, in perchlorates, where our DFT code's match a calculation with all the electrons."}, "notes": ["A Bader charge is not an oxidation state: in a salt it's usually smaller, and in an alloy it also counts how the atoms share the space.", "Our own script averages the atoms' charges, and gives any maximum of the density on a bond between two like atoms of a non-metal or metalloid to those atoms.", "The remaining notes are on the crystal's structure and ground state.", "The gap in r²SCAN+rVV10 is typically 20 to 30% too narrow, by our tests."], "structure": {"cell": {"a": 9.899, "c": 7.15}, "sites": [["Cs", "6c", 0.1327, 0.8673, 0], ["Cs", "6c", 0.4607, 0.5393, 0.3266], ["Ba", "2b", "1/3", "2/3", 0.7339], ["O", "2b", "1/3", "2/3", 0.0775], ["O", "6c", 0.1909, 0.8091, 0.6207]], "relaxed_in": "r²SCAN+rVV10", "starting_structure": "a calculated one from the Alexandria database"}, "values": {"mean_charges_e": {"Cs": 0.74, "Ba": 1.37, "O": -1.46}, "mean_basin_volumes_Å3": {"Cs": 33.5, "Ba": 24.0, "O": 19.5}}, "ground_state": {"method": "r²SCAN+rVV10", "program": "our DFT code", "energy_above_hull_meV_per_atom": 11, "magnetic_order": "none"}, "run_times": {"this_property": ["Our DFT code, r²SCAN+rVV10 single point with Bader charges (22 atoms, 96 k-points): 28 s on 16 vCPUs (Intel Xeon)."]}}